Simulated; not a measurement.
{"formula": "CuMnIO6", "space_group": "P4_2nm", "property": "orbital make-up of the electronic states", "method": {"name": "r²SCAN, with Löwdin's projections of the states", "program": "our DFT code", "known_error": "In our tests on 61 crystals, our DFT code and VASP agreed within 0.05 eV on a centre and 1 point on a share nine times in ten, but another choice of orbitals often changes a share by 10 to 60% of itself, and typically moves a centre by 0.1 eV, or by 0.3 for an early metal's d and 0.7 for a metal's p."}, "notes": ["Our DFT code projects the states on free atoms' orbitals, made orthogonal by Löwdin's method, and our own script averages over energy, so counts and shares are approximate.", "A shell's centre is the mean energy of the middle 80% of its filled states, over all its element's atoms, and its marks are the means around their 10% and 90% points. Its count includes its share of the bonds, so a formally empty shell has one too.", "What a shell has below the lowest energy that is counted, as in the 2s bands of N, O and F, is left out, so its count can be short.", "Energies are from the valence-band top, and states are counted down to −12 eV. A shell may have gaps between its marks, so its centre is a mean and needn't be a level. Weight in a distant band can pull a mark far out, and the centre too.", "The shares of the highest filled and the lowest empty state are means over any states that are degenerate with them. Those within 0.3 eV can differ, since a flatter band nearby can outweigh that state.", "The rest of the states lies in shells that aren't named, such as most elements' outer s, or in no orbital, as between the atoms. Most metals' empty p shells aren't projected on, so their neighbours' counts and shares take in part of that weight.", "These states are calculated without spin–orbit coupling, which would split I 5p.", "The remaining notes are on the crystal's structure and ground state.", "r²SCAN can choose the wrong magnetic order, or give one to a crystal that really has none."], "caution": "The crystal's structure or ground state is in some doubt; see the notes after the results.", "values": {"filled_shells": {"Cu 3d": {"electrons_per_atom": 9.2, "centre_eV": -2.63, "lower_mark_eV": -5.2, "upper_mark_eV": -0.9}, "Mn 3d": {"electrons_per_atom": 4.9, "centre_eV": -3.73, "lower_mark_eV": -6.4, "upper_mark_eV": -1.0}, "I 5p": {"electrons_per_atom": 1.5, "centre_eV": -8.24, "lower_mark_eV": -8.9, "upper_mark_eV": -5.0}, "O 2p": {"electrons_per_atom": 4.9, "centre_eV": -4.52, "lower_mark_eV": -7.8, "upper_mark_eV": -1.9}}, "shares_within_0.3_eV_of_the_valence_band_top_percent": {"Cu 3d": 41, "O 2p": 26, "Mn 3d": 24, "I 5p": 2, "the rest": 8}, "shares_within_0.3_eV_of_the_conduction_band_bottom_percent": {"Cu 3d": 36, "O 2p": 35, "Mn 3d": 19, "I 5p": 2, "the rest": 9}, "shares_of_the_highest_filled_state_percent": {"Cu 3d": 33, "Mn 3d": 30, "O 2p": 28, "I 5p": 2, "the rest": 6}, "shares_of_the_lowest_empty_state_percent": {"Cu 3d": 46, "O 2p": 31, "Mn 3d": 4, "I 5p": 2, "the rest": 17}}, "structure": {"cell": {"a": 4.663, "c": 8.899}, "sites": [["Cu", "2a", 0, 0, 0], ["Mn", "2a", 0, 0, 0.3308], ["I", "2a", 0, 0, 0.6669], ["O", "4c", 0.185, 0.185, 0.5004], ["O", "4c", 0.1925, 0.1925, 0.8256], ["O", "4c", 0.2058, 0.2058, 0.1693]], "relaxed_in": "r²SCAN", "starting_structure": "a calculated one from the Alexandria database"}, "ground_state": {"method": "r²SCAN", "program": "our DFT code", "energy_above_hull_meV_per_atom": 95, "magnetic_order": "antiferromagnetic"}, "notes_on_the_results": {"notes": ["The remaining notes are on the crystal's structure and ground state.", "Without a U, the gap in r²SCAN of a compound with moments on an open d shell can be several times too narrow."]}, "run_times": {"this_property": ["Our DFT code, r²SCAN single point with density of states (18 atoms, 196 k-points, 1,008-point k-mesh for the density of states, spin-polarised): 2.9 min on 16 vCPUs (Intel Xeon)."]}}